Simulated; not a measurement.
{"step": "CH3NH* → CH3* + NH*", "face": "Ru(10-15)", "about": "Part of a network of reactions for the thermal atomic layer deposition of Ru on itself. The slab was cut from the crystal at rev-vdW-DF2's lattice (a = 2.711, c = 4.276 Å), and is 7.2 Å thick, with its lowest 50% of atoms held. It has narrow (0001) terraces, between steps of both close-packed sorts. In rev-vdW-DF2's tests of this slab with Cl, CO and an adatom, a finer k-mesh than the energies' moved an energy of adsorption by up to 0.01 eV (0.6%), a wider cell (where the site was the same) by 0.01 eV (0.6%), and more held layers by 0.13 eV (7.0%), where the percentages are of those energies' mean size.", "method": "Plane-wave PAW DFT in our DFT code. rev-vdW-DF2 made the structures and vibrations, from starts that learned potentials proposed, and r²SCAN+rVV10, optB88-vdW and RPBE are single points on those structures. optB88-vdW is close kin to rev-vdW-DF2, so their agreement shows little, and RPBE has no dispersion, so it binds large fragments too weakly. A star marks what is adsorbed. Each fragment is alone in its cell on a clean face, where a film that grows is crowded and rough. Energies are electronic, with no zero-point energy unless they say so. The slab is Ru80, with its lowest 40 atoms held, in a cell of 1.35 nm² by 25 Å, with a dipole correction. Its k-mesh is 2×2 shifted for structures and 3×3 for energies, which are extrapolated from a Gaussian smearing of 0.2 eV. Each energy had a search for lower electronic states. rev-vdW-DF2's also tested for a magnet, and the other methods have spin only where it found one. Wavenumbers are with the slab held still, so by the reduced mass the stretch of a bond to one of its atoms is too low, by up to about half where that atom is much the lighter. Reactants and products are each at their lowest found, and apart, from runs that aren't among those timed here. Atoms count as bonded within 1.22 times the sum of their covalent radii plus 0.1 Å, and hollows of different stacking aren't told apart.", "search": "The learned potential PET-MAD began 18 scans and 40 guesses with the bonds half made, and refined the lowest, which it also tried at 24 other places. Another learned potential climbed from 32 copies of the lowest tops. DFT tried 4 of the lowest paths, and a lower one may exist. Moves between sites and conformers are taken to be faster than the step. One calculator jumped between all these structures, which is the likely cause of any warning on its trajectory's energy.", "known_errors": ["Against 15 barriers of small molecules on Ru, Rh, Ir and NiAl, derived from measurements (three are those of functionals that match molecular beams, one of them RPBE), the mean absolute error was 0.41 eV (46% of the mean size) in rev-vdW-DF2, 0.50 (55%) in r²SCAN+rVV10, 0.35 (39%) in optB88-vdW and 0.16 (18%) in RPBE. On average rev-vdW-DF2 put the 7 from the gas 0.56 eV (77%) too low, the 5 splittings on the surface 0.29 eV (31%) too low and the 3 recombinations 0.28 eV (22%) too high. In rev-vdW-DF2, 29 differences between them of over 0.2 eV (0.87 on average) were 58% off, and 86% had the right sign. So rev-vdW-DF2 missed our pass mark (0.2 eV and 25%, with differences under 50% off and 85% right in sign). RPBE met it. Trends between faces are barely tested. No measured case had a halogen, a precursor or a large ligand, or was on Mo or a silicide.", "A random 162 steps were searched again on PET-MAD alone, about three times as hard and from another seed. In rev-vdW-DF2 its top was over 0.1 eV lower (about 14% of a typical barrier) in 24, and that much higher in 11. Only 10 of the lower ones were converged saddles that lead to the products, and those were at most 0.5 eV lower.", "As a test of the program alone, VASP made r²SCAN+rVV10 single points on the same structures for 1099 steps of smaller fragments without spin. Its barriers differed from our DFT code's by a mean 0.004 eV (0.6% of their mean size), and by at most 0.03."], "outcome": "The top is a saddle that was converged on DFT's forces, with a negative curvature along its mode. DFT relaxations from its two sides gave the structures before and after it. Those could stop at 0.05 eV/Å, so either may be a shelf and no true minimum.", "top_above_the_reactants_eV": {"rev-vdW-DF2": 1.55, "r²SCAN+rVV10": 1.61, "optB88-vdW": 1.58, "RPBE": 1.65, "range": "0.10 eV, 6% of their mean size (0.06 eV without RPBE)"}, "reaction_energy_eV": {"rev-vdW-DF2": -0.45, "r²SCAN+rVV10": -0.56, "optB88-vdW": -0.35, "RPBE": -0.28, "range": "0.28 eV, 68% of their mean size (0.21 eV without RPBE)", "signs": "agree"}, "rates": {"about": "By transition-state theory, at kT/h over the highest in free energy of the top and the two sides, with no tunnelling, diffusion or count of equivalent paths. Where two fragments meet, a constant is per site, and is to be multiplied by both coverages. The adsorbate's atoms vibrate harmonically on a rigid slab, with imaginary modes and those under 50 cm⁻¹ raised to that, which understates the entropy of what is loosely bound.", "°C": [200, 300, 400], "forward": {"rev-vdW-DF2_zero_point_change_to_the_top_eV": -0.14, "rev-vdW-DF2_prefactor_over_the_top_at_300_°C_per_s": "1.2e+13", "log10_rate_constant_per_s": {"rev-vdW-DF2": [-2.0, 0.7, 2.6], "r²SCAN+rVV10": [-2.6, 0.2, 2.2], "optB88-vdW": [-2.4, 0.4, 2.4], "RPBE": [-3.0, -0.1, 1.9], "range": [1.0, 0.8, 0.7], "range_without_RPBE": [0.6, 0.5, 0.4]}}, "backward": {"rev-vdW-DF2_zero_point_change_to_the_top_eV": 0.02, "rev-vdW-DF2_prefactor_over_the_top_at_300_°C_per_s": "1.8e+13", "log10_rate_constant_per_s": {"rev-vdW-DF2": [-8.3, -4.5, -1.9], "r²SCAN+rVV10": [-10.1, -6.0, -3.1], "optB88-vdW": [-7.6, -3.9, -1.4], "RPBE": [-7.5, -3.8, -1.3], "range": [2.6, 2.2, 1.8], "range_without_RPBE": [2.5, 2.1, 1.7]}}}, "in_rev-vdW-DF2": {"apart": {"CH3NH*": "N to 2 Ru", "CH3*": "C to 2 Ru; H to 1 Ru", "NH*": "N to 3 Ru"}, "along_the_path": {"before": {"eV_against_the_top_on_the_structures_mesh": -1.54, "parting_C1–N5_Å": 1.48, "bonded": "N to 2 Ru"}, "top": {"eV_against_the_top_on_the_structures_mesh": 0.0, "parting_C1–N5_Å": 1.98, "bonded": "C to 1 Ru; N to 2 Ru"}, "after": {"eV_against_the_top_on_the_structures_mesh": -1.96, "parting_C1–N5_Å": 3.1, "bonded": "C to 2 Ru; H to 1 Ru; N to 3 Ru"}}, "at_the_top": {"bonds_to_the_slab_Å": {"C1–Ru(s)": [2.29], "N5–Ru(s)": [1.96, 1.97]}, "own_bonds_Å": {"C1–H2": 1.09, "C1–H3": 1.09, "C1–H4": 1.11, "N5–H6": 1.02}, "bader_charge_e": -0.46, "bader_charges_e": {"C1": -0.11, "H2": 0.04, "H3": 0.06, "H4": 0.07, "N5": -0.9, "H6": 0.39}, "work_function_eV": {"clean": 4.87, "with_it": 4.46}, "d_band_centre_of_the_bonded_atoms_when_clean_eV": -1.32, "largest_move_of_a_slab_atom_Å": 0.13, "wavenumbers_cm-1": "579i 78 117 144 285 354 528 580 688 777 951 1109 1333 1391 2830 3039 3115 3377", "structure_Å": "C1 0.00 0.00 2.03; H2 0.62 -0.56 2.74; H3 -0.60 0.79 2.49; H4 -0.67 -0.64 1.43; N5 1.20 1.41 1.33; H6 1.79 1.46 2.17; Ru(s) 1.02 -0.01 -0.02; Ru(s) 0.73 2.70 -0.08"}}, "run_times": ["a search for a fragment's poses with the learned potential PET-MAD (86 atoms): 144 s on 16 vCPUs (AMD EPYC).", "a search for a step's saddles with the learned potential PET-MAD (86 atoms): 3,931 s on 16 vCPUs (Intel Xeon).", "rev-vdW-DF2 search for a saddle and its ends in our DFT code, with the learned potential PET-MAD choosing the steps, 2 runs (86 atoms): 2,372 to 4,597 s each on 16 vCPUs (Intel Xeon).", "rev-vdW-DF2 relaxation of a slab in our DFT code (80 atoms): 45 s on 16 vCPUs (AMD EPYC).", "rev-vdW-DF2 single point on a slab in our DFT code, with a search for lower electronic states, 3 runs (80 to 86 atoms): 31 to 1,276 s each on 16 vCPUs (AMD EPYC, Intel Xeon).", "r²SCAN+rVV10 single point on a slab in our DFT code, with a search for lower electronic states, 2 runs (80 to 86 atoms): 170 to 618 s each on 16 vCPUs (AMD EPYC, Intel Xeon).", "optB88-vdW single point on a slab in our DFT code, with a search for lower electronic states, 2 runs (80 to 86 atoms): 45 to 62 s each on 16 vCPUs (AMD EPYC).", "RPBE single point on a slab in our DFT code, with a search for lower electronic states, 2 runs (80 to 86 atoms): 39 to 83 s each on 16 vCPUs (AMD EPYC, Intel Xeon).", "searches for saddles and their ends with a learned potential, and not DFT (86 atoms): 31 s on one shared H100.", "rev-vdW-DF2 force constants of an adsorbate by finite differences in our DFT code (86 atoms): 1,748 s on 16 vCPUs (Intel Xeon)."]}